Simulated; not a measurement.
{"formula": "Sr3Ag4In7", "space_group": "C2/m", "property": "Bader charges", "method": {"name": "r²SCAN, with Bader's analysis of the density", "program": "our DFT code", "known_error": "In our tests on over 100 crystals, our DFT code's and VASP's mean charges of an element differed by 0.01 e in the median, and by about 0.3 e at most, in perchlorates, where our DFT code's match a calculation with all the electrons."}, "notes": ["Sites are numbered by element in the order of the structure's list, and are given only where an element's atoms differ by 0.05 e or more.", "A Bader charge is not an oxidation state: in a salt it's usually smaller, and in an alloy it also counts how the atoms share the space.", "Our own script averages the atoms' charges, and gives any maximum of the density on a bond between two like atoms of a non-metal or metalloid to those atoms.", "Electrons between the atoms, as in an electride, count as an atom's unless the density has a maximum there."], "values": {"mean_charges_e": {"Sr": 1.37, "Ag": -0.73, "In": -0.17}, "charges_of_unlike_sites_e": {"Sr1": 1.42, "Sr2": 1.35, "Ag1": -0.68, "Ag2": -0.77, "In1": -0.28, "In2": -0.16, "In3": -0.16, "In4": -0.15}, "mean_basin_volumes_Å3": {"Sr": 20.3, "Ag": 26.2, "In": 27.2}}, "structure": {"cell": {"a": 17.43, "b": 4.725, "c": 10.601, "beta": 125.25}, "sites": [["Sr", "2a", 0, 0, 0], ["Sr", "4i", 0.307, 0, 0.3055], ["Ag", "4i", 0.1251, 0, 0.8432], ["Ag", "4i", 0.3389, 0, 0.7196], ["In", "2c", 0, 0, 0.5], ["In", "4i", 0.1519, 0, 0.4215], ["In", "4i", 0.324, 0, 0.9722], ["In", "4i", 0.4982, 0, 0.7104]], "relaxed_in": "r²SCAN", "starting_structure": "a calculated one from the Alexandria database"}, "ground_state": {"method": "r²SCAN", "program": "our DFT code", "energy_above_hull_meV_per_atom": 25, "magnetic_order": "none"}, "run_times": {"this_property": ["Our DFT code, r²SCAN single point with Bader charges (14 atoms, 288 k-points): 25 s on 16 vCPUs (AMD EPYC)."]}}